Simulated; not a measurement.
{"formula": "ScCo6As4", "space_group": "P-6m2", "property": "electric field gradients and quadrupole couplings", "method": {"name": "r²SCAN", "program": "dft", "known_error": "In our tests on 74 crystals, none a known magnet or with a U, 83 quadrupole couplings lay typically 10% from the measured ones, but small ones can be far off, and in four salts with nearly degenerate d orbitals Fe's Mössbauer splittings were mostly 1.6 to 3 times too large."}, "notes": ["The gradients are for atoms at rest. Vzz is the tensor's principal value of largest size. A coupling is the size of eQVzz/h, for the isotope's tabulated quadrupole moment Q (Stone, IAEA, INDC(NDS)-0833, 2021). A site's number counts its element's sites in the structure's order.", "The remaining notes are on the crystal's structure and ground state.", "r²SCAN puts the magnetic metals Cr, Fe and Co too low in energy beside many of their compounds, so one that has been made can seem unstable, most of all where that element is among its competing phases.", "A non-collinear magnetic order, of which none was calculated, may be lower.", "r²SCAN can give a metal moments that are too large, or that the real one lacks, and can choose the wrong order."], "caution": "Some of these results are doubtful; see the notes after them.", "values": {"sites": {"Sc": {"Vzz_1e21_V_per_m2": -1.49, "asymmetry": 0.04, "isotope": "45Sc", "quadrupole_coupling_size_MHz": 7.92, "highest_NQR_line_MHz": 1.7}, "Co1": {"Vzz_1e21_V_per_m2": -2.52, "asymmetry": 0.45, "isotope": "59Co", "quadrupole_coupling_size_MHz": 25.6, "highest_NQR_line_MHz": 5.36}, "Co2": {"Vzz_1e21_V_per_m2": 1.23, "asymmetry": 0.42, "isotope": "59Co", "quadrupole_coupling_size_MHz": 12.5, "highest_NQR_line_MHz": 2.62}, "As1": {"Vzz_1e21_V_per_m2": -1.74, "asymmetry": 0.11, "Vzz_axis": "along c", "isotope": "75As", "quadrupole_coupling_size_MHz": 13.1, "highest_NQR_line_MHz": 6.54}, "As2": {"Vzz_1e21_V_per_m2": 6.49, "asymmetry": 0.86, "Vzz_axis": "at right angles to c", "isotope": "75As", "quadrupole_coupling_size_MHz": 48.8, "highest_NQR_line_MHz": 27.3}}}, "structure": {"cell": {"a": 6.761, "c": 3.585}, "sites": [["Sc", "1a", 0, 0, 0], ["Co", "3j", 0.5345, 0.4655, 0], ["Co", "3k", 0.2015, 0.7985, 0.5], ["As", "1c", "1/3", "2/3", 0], ["As", "3k", 0.8154, 0.1846, 0.5]], "relaxed_in": "r²SCAN", "starting_structure": "a calculated one, made by putting other elements into a structure from the Materials Project or the Crystallography Open Database and relaxing it with the learned potential PET-OMat"}, "ground_state": {"method": "r²SCAN", "program": "dft", "energy_above_hull_meV_per_atom": 58, "magnetic_order": "antiferromagnetic"}, "notes_on_the_results": {"notes": ["By Löwdin's projections, As1's p orbital along the axis of Vzz holds 1.31 electrons, and the two across it 1.30 each on average; As2's p orbital along the axis of Vzz holds 1.20 electrons, and the two across it 1.30 each on average. These counts move charge from anions to cations, so they compare only between sites with like neighbours, and to about 0.03 electron. In our tests an imbalance of under 0.2 electron followed the gradient poorly.", "At Sc, Co1 and Co2, a coarser mesh of k-points may change the gradient by up to a quarter, or by 0.04 × 10²¹ V/m² where it is small.", "The gradients are those of the magnetic state, whose order, uneven filling of the orbitals or slight distortion can give a site a gradient or an asymmetry that the structure's symmetry forbids. Where it makes a site's atoms differ, the largest is given. Vzz runs from +5.65 to +6.49 at As2, from −2.52 to −2.11 at Co1 and from −0.83 to +1.23 at Co2. An NQR line leaves out the hyperfine field of that order, which would split it.", "Where the asymmetry is near 1, Vzz's sign and axis say little.", "The remaining notes are on the crystal's structure and ground state.", "In its magnetic order, a distortion shifts atoms by up to 0.02 Å, which is averaged out in the structure that is given."]}, "run_times": {"this_property": ["r²SCAN single point with electric field gradients, 2 runs (22 atoms, spin-polarised): 2.1 min (300 k-points) and 4.2 min (672 k-points) on 16 vCPUs (AMD EPYC).", "r²SCAN single point (22 atoms, 448 k-points, spin-polarised): 3.6 min on 16 vCPUs (AMD EPYC).", "Together these used 2.6 vCPU-hours."]}}